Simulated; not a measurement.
{"formula": "Sr2Ag2BiSb", "space_group": "P-6m2", "property": "orbital make-up of the electronic states", "method": {"name": "r²SCAN+rVV10, with Löwdin's projections of the states", "program": "our DFT code", "known_error": "In our tests on 61 crystals, our DFT code and VASP agreed within 0.05 eV on a centre and 1 point on a share nine times in ten, but another choice of orbitals often changes a share by 10 to 60% of itself, and typically moves a centre by 0.1 eV, or by 0.3 for an early metal's d and 0.7 for a metal's p."}, "notes": ["Our DFT code projects the states on free atoms' orbitals, made orthogonal by Löwdin's method, and our own script averages over energy, so counts and shares are approximate.", "A shell's centre is the mean energy of the middle 80% of its filled states, over all its element's atoms, and its marks are the means around their 10% and 90% points. Its count includes its share of the bonds, so a formally empty shell has one too.", "Energies are from the Fermi level, and states are counted down to −12 eV, or −17 for Bi 6s, Bi 6p, Sb 5s and Sb 5p. A shell may have gaps between its marks, so its centre is a mean and needn't be a level. Weight in a distant band can pull a mark far out, and the centre too.", "Densities of states are of both spins, and are converged to about 5%, except beside narrow peaks and in dips. Those at the Fermi level are averaged over about 0.1 eV, so beside a steep edge they take in its tail.", "The rest of the states lies in shells that aren't named, such as most elements' outer s, or in no orbital, as between the atoms. Most metals' empty p shells aren't projected on, so their neighbours' counts and shares take in part of that weight.", "The empty d shell of Sr is projected on for the shares, and not for the counts.", "The d shell of Sr is wide enough to take in part of the neighbours' states, so its weight at the Fermi level can be too high.", "These states are calculated without spin–orbit coupling, which would split Bi 6p and Sb 5p."], "caution": "The crystal's structure or ground state is in some doubt; see the notes after the results.", "values": {"filled_shells": {"Ag 4d": {"electrons_per_atom": 9.9, "centre_eV": -5.51, "lower_mark_eV": -6.0, "upper_mark_eV": -4.7}, "Bi 6s": {"electrons_per_atom": 1.8, "centre_eV": -11.48, "lower_mark_eV": -11.7, "upper_mark_eV": -8.5}, "Bi 6p": {"electrons_per_atom": 4.6, "centre_eV": -2.62, "lower_mark_eV": -5.4, "upper_mark_eV": -1.3}, "Sb 5s": {"electrons_per_atom": 1.7, "centre_eV": -9.95, "lower_mark_eV": -10.3, "upper_mark_eV": -6.7}, "Sb 5p": {"electrons_per_atom": 4.6, "centre_eV": -2.75, "lower_mark_eV": -5.5, "upper_mark_eV": -1.4}}, "states_at_the_fermi_level_per_eV_per_atom": 0.006, "mean_states_per_eV_per_atom_in_ranges_from_the_fermi_level": {"−1.5 to 0 eV": 0.2, "−0.3 to 0 eV": 0.01, "0 to 0.3 eV": 0.027, "0 to 1.5 eV": 0.44}, "shares_at_the_fermi_level_percent": {"Bi 6p": 28, "Sr 4d": 25, "Sb 5p": 18, "Ag 4d": 8, "Bi 6s": 3, "Sb 5s": 1, "the rest": 17}, "states_at_the_fermi_level_per_eV_per_atom_of_its_element": {"Sr 4d": 0.004, "Ag 4d": 0.001, "Bi 6s": 0.001, "Bi 6p": 0.01, "Sb 5s": 0.0, "Sb 5p": 0.006}}, "structure": {"cell": {"a": 4.821, "c": 8.579}, "sites": [["Sr", "2g", 0, 0, 0.2471], ["Ag", "1c", "1/3", "2/3", 0], ["Ag", "1f", "2/3", "1/3", 0.5], ["Bi", "1d", "1/3", "2/3", 0.5], ["Sb", "1e", "2/3", "1/3", 0]], "relaxed_in": "r²SCAN+rVV10", "starting_structure": "a calculated one from the Open Quantum Materials Database"}, "ground_state": {"method": "r²SCAN+rVV10", "program": "our DFT code", "energy_above_hull_meV_per_atom": 4, "magnetic_order": "none"}, "notes_on_the_results": {"notes": ["Within 1.5 eV of the Fermi level the density of states, per eV and atom and averaged over about 0.1 eV, is highest (1.15) at the lower end of that range. Within 1.5 eV of the Fermi level it is lowest (0.003) at −0.05 eV.", "The remaining notes are on the crystal's structure and ground state.", "The crystal's relaxation began in space group P3m1 with 6 atoms in the primitive cell, and ended within 0.03 Å of the higher symmetry of space group P-6m2.", "The ground state's bands, in r²SCAN+rVV10, touch or overlap only slightly, and that functional can close a real gap."]}, "run_times": {"this_property": ["Our DFT code, r²SCAN+rVV10 single point with density of states, 2 runs (6 atoms, 324 k-points, 2,048-point k-mesh for the density of states): 22 to 27 s each on 16 vCPUs (AMD EPYC).", "Of these, the runs added for the analysis of the shells (methods run: r²SCAN+rVV10) used 5.9 vCPU-minutes.", "Of these, the runs added for the analysis of the Fermi level (methods run: r²SCAN+rVV10) used 7.2 vCPU-minutes.", "A calculation may also rest on runs that weren't added for it."]}}